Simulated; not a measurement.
{"formula": "Sr2AuZnN", "space_group": "P2_1/m", "property": "optical response and colour of a metal", "method": {"name": "r²SCAN", "program": "dft", "known_error": "In our tests on 21 metals, its reflectance near 633 nm missed the measured one by 4 percentage points in the median, but by 19 to 28 in copper, TiN and AuAl₂, and in an earlier test by 38 in VN."}, "notes": ["The spectrum is that of independent particles, without local fields or spin–orbit coupling. The free electrons' damping isn't calculated, but taken as 0.1 eV. The transitions between bands are smeared by 0.1 eV, and their lifetimes, which would smooth peaks and dips, are left out.", "A reflectance is a flat surface's at normal incidence, and the colour is that of its mirror reflection in daylight. They and ε are means over polarisations. The film is free-standing and has that mean ε, and the sunlight is AM1.5G. The sphere is far smaller than the wavelength, and a value for a range is a mean over photon energy. The dip is the lowest clear local minimum from 390 to 750 nm, and its place is only rough.", "r²SCAN puts the filled d bands of Au too high, so any transitions from them begin too low, in a true metal by some tenths of an eV.", "The lowest plasmon is taken as the first energy at which ε₁ rises through zero with an ε₂ under 2, or under 5 if that zero is sharp. The strongest peak of energy loss can lie far higher. Over 8 eV ε₁ often grazes zero, so the plasmon can be many eV wide, and another zero could have counted. Its energy hasn't been tested against measurement."], "structure": {"cell": {"a": 7.187, "b": 4.013, "c": 8.534, "beta": 108.4}, "sites": [["Sr", "2e", 0.1781, 0.25, 0.3768], ["Sr", "2e", 0.1954, 0.25, 0.9616], ["Au", "2e", 0.6864, 0.25, 0.303], ["Zn", "2e", 0.5455, 0.25, 0.7428], ["N", "2e", 0.8247, 0.25, 0.8316]], "relaxed_in": "r²SCAN", "starting_structure": "a calculated one from the Alexandria database"}, "values": {"unscreened_plasma_energy_of_free_electrons_eV": 2.3, "least_unscreened_plasma_energy_over_polarisations_eV": 1.23, "polarisation_of_plasmon_and_onset": "in the direction in which the crystal conducts best", "lowest_plasmon_eV": 10.31, "interband_onset_eV": null, "reflectance_percent": {"450 nm": 31, "550 nm": 29, "633 nm": 31, "650 nm": 34}, "permittivity_at_633_nm": {"ε1": 3.2, "ε2": 4.3}, "dip_in_reflectance": {"wavelength_nm": 410, "reflectance_percent": 27}, "interband_ε2": {"0.5 eV": 34, "0.75 eV": 29, "1 eV": 14, "1.25 eV": 7.5, "1.5 eV": 4.9, "2 eV": 4.5, "3 eV": 5.6, "5 eV": 5.1}, "colour_CIELAB": {"L*": 61, "a*": 1, "b*": -1, "C*": 2}, "sunlight_absorbed_by_an_opaque_piece_percent": 56, "daylight_through_a_10_nm_film_percent": 55, "width_of_hyperbolic_range_eV": 0.17, "absorption_of_a_small_sphere_in_water_um2_per_um3": {"400 to 700 nm": 24, "700 to 1350 nm": 13}, "mean_interband_ε2_from_800_to_2500_nm": 17}, "ground_state": {"method": "r²SCAN", "program": "dft", "energy_above_hull_meV_per_atom": 65, "magnetic_order": "none"}, "notes_on_the_results": {"notes": ["The free electrons' plasma energy is 2.30 eV (3.2 along b, 2.1 nearly perpendicular to the bc plane and 1.2 at 10° from c). The plasmon is given for light polarised in the direction in which the crystal conducts best. That polarisation's ε₁ first rises through zero at 2.31 eV, but with an ε₂ of 4.2 that is too damped to count as a plasmon. With such a loss a zero counts only if its width is under a fifth of its energy, and this one's width is more than that energy. The lowest zero that is sharp, or has little loss, is the plasmon at 10.31 eV.", "Up to 8 eV, the mean ε₂ of the transitions between bands has local peaks of 8.1 at 2.6 eV and 5.2 at 4.9 eV. For light polarised in the direction in which the crystal conducts best, the ε₂ of the transitions between bands is already over 1 at 0.3 eV, the lowest energy that is looked at, so no onset is given. A clear window, in which it stays under 1 just above the plasmon, is looked for only where the plasmon lies under 5 eV.", "At 633 nm, by axis, ε is −1.5 + 2.6i along b, 2.7 + 5.3i at 5° from c and 8.5 + 4.9i nearly perpendicular to the bc plane. Depending on the polarisation, the reflectance runs from 25 to 40%, a contrast of 15 points.", "Between 0.5 and 5 eV, a small sphere of it in water absorbs with its most prominent peak at 1.84 eV, where its cross-section for each volume is 37 μm² per μm³ and ε is −3.6 + 2.2i for the polarisation that absorbs most. By 5 eV that cross-section has risen further, to 57. The sphere's plasmon needs ε₁ near −3.5 and a small ε₂.", "From 1.73 eV to 1.90 eV the crystal is hyperbolic: ε₁ is negative for one polarisation and positive for another, and in both larger in size than ε₂. The loss matters least at 1.84 eV, where ε is −3.6 + 2.2i along b and 6.1 + 4.0i nearly perpendicular to the bc plane. Its lower end is set by the positive ε₁, and just beyond it ε is 4.4 + 4.5i at 4° from a. Its upper end is set by the negative ε₁, and just beyond it ε is −2.3 + 2.4i along b."]}, "run_times": {"this_property": ["r²SCAN single point with independent-particle optics (10 atoms, 270 k-points, 143 bands, k·p interpolation between the k-points): 51 s on 16 vCPUs (AMD EPYC)."]}}